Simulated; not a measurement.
{"formula": "Ba2WF8", "space_group": "C2/m", "property": "magnetic ground state among collinear orders", "method": {"name": "r²SCAN+U (U = 3 eV on W)", "program": "dft", "known_error": "On oxides and halides with a U in our tests, it told rightly whether a magnet has a net moment or is an antiferromagnet in 158 of 184, missed measured ordered moments by 0.3 μB on average, and gave an order to 10 of 11 that really have none. Its competing phases and elements may have used one too. Put on one zero, their energies agreed within 0.13 meV per atom in nine of ten, but about one magnetic run in fifty ended in another state."}, "notes": ["The moments are spins alone, and a site's is that within a sphere whose radius is about 0.4 of its atom's shortest bond. That holds only a third to three quarters of a 4d or 5d ion's spin.", "The values with spin–orbit coupling rest on a further run, with no atom moved and the spins started along c. All the others leave it out.", "The gap in r²SCAN+U may be too narrow, but a U on Mo or W can also open a gap in a crystal that is really a metal.", "The magnetic orders were compared without spin–orbit coupling, which is strong on W, and can change which is lowest."], "caution": "Some of these results are doubtful; see the notes after them.", "structure": {"cell": {"a": 10.778, "b": 7.962, "c": 4.973, "beta": 108.92}, "sites": [["Ba", "4i", 0.3374, 0, 0.6421], ["W", "2a", 0, 0, 0], ["F", "4i", 0.1113, 0, 0.7627], ["F", "4i", 0.4109, 0, 0.1929], ["F", "8j", 0.1244, 0.1663, 0.2519]], "relaxed_in": "r²SCAN+U (U = 3 eV on W)", "starting_structure": "a calculated one from the Alexandria database"}, "values": {"magnetic_order": "ferromagnetic", "kind_of_order_is_decided_in_this_method": false, "net_moment_μB_per_formula_unit": 2.0, "magnetisation_T": 0.12, "site_moments_μB": {"W": 0.91}, "with_spin_orbit": {"sizes_of_spin_moments_μB": {"W": 0.89}, "net_spin_moment_μB_per_formula_unit": 1.96}, "without_it_on_the_same_k_points": {"sizes_of_spin_moments_μB": {"W": 0.91}, "net_spin_moment_μB_per_formula_unit": 2.0}, "list_of_orders": [{"order": "spins opposed in all of the W–W pairs at 4.97 Å and all at 6.70 Å", "energy_meV_per_magnetic_atom": -0.2}, {"order": "spins opposed in all of the W–W pairs at 4.97 Å and half at 6.70 Å", "energy_meV_per_magnetic_atom": -0.2}, {"order": "spins opposed in all of the W–W pairs at 4.97 Å and none at 6.70 Å", "energy_meV_per_magnetic_atom": -0.1}, {"order": "parallel spins", "energy_meV_per_magnetic_atom": 0}]}, "ground_state": {"method": "r²SCAN+U", "program": "dft", "energy_above_hull_meV_per_atom": 28}, "notes_on_the_results": {"notes": ["By their coarse meshes of k-points, the list's energies can be several meV off.", "The lowest orders that were compared lie within 1 meV per magnetic atom of each other, so in this method the crystal would order only below about 10 K, if at all, unless other pairs of spins couple more strongly.", "The magnetic order is undecided, since the lowest states are too close to rank with confidence. One of them has opposed spins and no net moment, and the values are for another.", "No state is clearly lower than this one, of those found from seven collinear starts. The list's distances and energies, per W, are from rougher runs with fewer k-points, on the structure relaxed from parallel spins. With the full k-points, and relaxed only where that promised a gain, the best other state lies 0.2 meV per W lower. That is so slight that parallel spins are shown by convention. The gap depends on the order: in r²SCAN+U and on the same k-points, another state, with opposed spins and no net moment, has a gap that is 0.11 eV wider. The list leaves out further states, from 0.0 up.", "The electrons with a U may settle in several states, and this is the lowest that a search found in this cell."]}}